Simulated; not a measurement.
{"formula": "C12H12Fe2O8S2", "space_group": "P-1", "property": "Bader charges", "method": {"name": "r²SCAN+rVV10, with Bader's analysis of the density", "program": "our DFT code", "known_error": "In our tests on over 100 crystals, our DFT code's and VASP's mean charges of an element differed by 0.01 e in the median, and by about 0.3 e at most, in perchlorates, where our DFT code's match a calculation with all the electrons."}, "notes": ["Sites are numbered by element in the order of the structure's list, and are given only where an element's atoms differ by 0.05 e or more.", "A Bader charge is not an oxidation state: in a salt it's usually smaller, and in an alloy it also counts how the atoms share the space.", "Our own script averages the atoms' charges, and gives any maximum of the density on a bond between two like atoms of a non-metal or metalloid to those atoms.", "The remaining notes are on the crystal's structure and ground state.", "In a crystal of molecules, the gap in r²SCAN+rVV10 was typically 35 to 45% narrower than by G₀W₀ in our tests."], "structure": {"cell": {"a": 8.101, "b": 9.331, "c": 11.064, "alpha": 89.94, "beta": 80.86, "gamma": 87.42}, "sites": [["Fe", "2i", 0.0601, 0.3325, 0.2611], ["Fe", "2i", 0.192, 0.1805, 0.0825], ["H", "2i", 0.0478, 0.8898, 0.2669], ["H", "2i", 0.0526, 0.0153, 0.3864], ["H", "2i", 0.1802, 0.1403, 0.5515], ["H", "2i", 0.2671, 0.9684, 0.5807], ["H", "2i", 0.3919, 0.414, 0.4168], ["H", "2i", 0.3999, 0.3528, 0.6223], ["H", "2i", 0.3853, 0.7069, 0.4029], ["H", "2i", 0.3879, 0.622, 0.6125], ["H", "2i", 0.4196, 0.8096, 0.7638], ["H", "2i", 0.4945, 0.3583, 0.1965], ["H", "2i", 0.4941, 0.1594, 0.7661], ["H", "2i", 0.5078, 0.0384, 0.6403], ["C", "2i", 0.0197, 0.6585, 0.5819], ["C", "2i", 0.0197, 0.0197, 0.6823], ["C", "2i", 0.0615, 0.231, 0.9745], ["C", "2i", 0.1013, 0.5763, 0.8018], ["C", "2i", 0.1853, 0.4833, 0.2437], ["C", "2i", 0.1922, 0.0615, 0.6237], ["C", "2i", 0.2785, 0.0143, 0.0217], ["C", "2i", 0.3522, 0.2882, 0.0115], ["C", "2i", 0.446, 0.1378, 0.6814], ["C", "2i", 0.4803, 0.272, 0.2631], ["C", "2i", 0.4869, 0.2604, 0.5942], ["C", "2i", 0.4901, 0.3296, 0.3894], ["O", "2i", 0.0262, 0.7332, 0.0926], ["O", "2i", 0.0737, 0.6562, 0.4792], ["O", "2i", 0.207, 0.5178, 0.8427], ["O", "2i", 0.2697, 0.5792, 0.2318], ["O", "2i", 0.2717, 0.1205, 0.7164], ["O", "2i", 0.3391, 0.9074, 0.9824], ["O", "2i", 0.457, 0.3576, 0.9657], ["O", "2i", 0.4728, 0.2157, 0.4736], ["S", "2i", 0.0444, 0.8754, 0.7918], ["S", "2i", 0.2851, 0.1815, 0.2633]], "relaxed_in": "r²SCAN+rVV10", "starting_structure": "a measured one from the Crystallography Open Database"}, "values": {"mean_charges_e": {"Fe": 0.79, "H": 0.05, "C": 0.65, "O": -1.18, "S": -0.28}, "charges_of_unlike_sites_e": {"H1": 0.08, "H2": 0.05, "H3": 0.04, "H4": 0.03, "H5": 0.01, "H6": 0.02, "H7": 0.04, "H8": 0.01, "H9": 0.08, "H10": 0.08, "H11": 0.04, "H12": 0.05, "C1": 0.97, "C2": -0.1, "C3": 1.02, "C4": 0.99, "C5": 1.0, "C6": 0.52, "C7": 1.0, "C8": 1.01, "C9": 0.52, "C10": -0.11, "C11": 0.49, "C12": 0.54, "O1": -1.19, "O2": -1.22, "O3": -1.2, "O4": -1.19, "O5": -1.12, "O6": -1.2, "O7": -1.18, "O8": -1.13}, "mean_basin_volumes_Å3": {"Fe": 9.6, "H": 6.7, "C": 9.0, "O": 18.0, "S": 22.1}}, "ground_state": {"method": "r²SCAN+rVV10", "program": "our DFT code", "energy_above_hull_meV_per_atom": 284, "magnetic_order": "none"}, "notes_on_the_results": {"notes": ["The basins leave out 4% of the cell, where the density is under 0.001 electrons per bohr³.", "The remaining notes are on the crystal's structure and ground state.", "Its volume ends 7% smaller than in the measured structure from which it began. The calculation leaves out thermal and zero-point expansion."]}, "run_times": {"this_property": ["Our DFT code, r²SCAN+rVV10 single point with Bader charges (72 atoms, 48 k-points): 2.2 min on 16 vCPUs (Intel Xeon)."]}}